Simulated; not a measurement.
{"formula": "CsZnNpSe3", "space_group": "Cmcm", "property": "magnetic ground state among collinear orders", "method": {"name": "r²SCAN+rVV10", "program": "dft", "known_error": "On compounds of Ce, Yb and the actinides in our tests, it told rightly whether a magnet has a net moment or is an antiferromagnet in 29 of 41, and gave moments to 30 of 43 that have no magnetic order."}, "notes": ["The moments are spins alone, and a site's is that within a sphere whose radius is about 0.4 of its atom's shortest bond.", "The values with spin–orbit coupling rest on a further run, with no atom moved and the spins started along c. All the others leave it out. A small change in an actinide's spin doesn't show that the coupling matters little.", "A partly filled 5f shell has several states in r²SCAN, and a calculation can end in one that is up to 0.1 eV per atom above the lowest, with another gap and another ranking of the magnetic orders.", "The moments on neptunium are the spins alone, without the orbital moment, which opposes the spin and is usually as large or larger. The real moments on neptunium, and their order, may be quite different, or they may vanish.", "r²SCAN puts the filled 5f levels of neptunium too high and the empty ones too low, so the real gap may be much wider than r²SCAN's.", "With spin–orbit coupling a gap in r²SCAN+rVV10 is usually too narrow, so it needn't be nearer the real one than the gap without."], "caution": "Some of these results are doubtful; see the notes after them.", "structure": {"cell": {"a": 4.226, "b": 15.729, "c": 11.192}, "sites": [["Cs", "4c", 0, 0.2598, 0.25], ["Zn", "4c", 0, 0.5414, 0.25], ["Np", "4a", 0, 0, 0], ["Se", "4c", 0, 0.9458, 0.25], ["Se", "8f", 0, 0.3785, 0.5646]], "relaxed_in": "r²SCAN+rVV10", "starting_structure": "a calculated one from the Alexandria database"}, "values": {"magnetic_order": "ferromagnetic", "kind_of_order_is_decided_in_this_method": false, "net_moment_μB_per_formula_unit": 4.0, "magnetisation_T": 0.25, "site_moments_μB": {"Np": 3.73}, "with_spin_orbit": {"sizes_of_spin_moments_μB": {"Np": 3.6}, "net_spin_moment_μB_per_formula_unit": 3.88}, "without_it_on_the_same_k_points": {"sizes_of_spin_moments_μB": {"Np": 3.74}, "net_spin_moment_μB_per_formula_unit": 4.0}, "list_of_orders": [{"order": "parallel spins", "energy_meV_per_magnetic_atom": 0}, {"order": "spins opposed in none of the Np–Np pairs at 4.23 Å, none at 5.60 Å and all at 8.14 Å", "energy_meV_per_magnetic_atom": 0.2}, {"order": "spins opposed in none of the Np–Np pairs at 4.23 Å, half at 5.60 Å and all at 8.14 Å", "energy_meV_per_magnetic_atom": 2.0}, {"order": "spins opposed in none of the Np–Np pairs at 4.23 Å, half at 5.60 Å and none at 8.14 Å", "energy_meV_per_magnetic_atom": 2.1}, {"order": "spins opposed in none of the Np–Np pairs at 4.23 Å, all at 5.60 Å and all at 8.14 Å", "energy_meV_per_magnetic_atom": 3.0}]}, "ground_state": {"method": "r²SCAN+rVV10", "program": "dft", "energy_above_hull_meV_per_atom": 0}, "notes_on_the_results": {"notes": ["By their coarse meshes of k-points, the list's energies can be several meV off.", "The magnetic order is undecided, since the lowest states are too close to rank with confidence. One of them has opposed spins and no net moment, and the values are for another. The pairs that Se bridges at over 140° are Np–Se–Np at 5.60 Å (146°).", "This is the lowest state found from nine collinear starts. The list's distances and energies, per Np, are from rougher runs with fewer k-points, on the structure relaxed from parallel spins. With the full k-points, and relaxed only where that promised a gain, the best other state lies within 0.1 meV per Np of it. In the rougher runs, an opposed order at +3.5 meV per Np has a gap in r²SCAN+rVV10 that is 0.45 eV wider than parallel spins'. The list leaves out further states, from +2.4 up."]}}